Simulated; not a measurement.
{"formula": "SrCa8Ag6", "space_group": "R-3", "property": "relaxed structure and formation energy", "method": {"name": "r²SCAN", "program": "dft", "known_error": "On alloys and other crystals with few anions or none in our tests, it missed measured formation enthalpies by 0.05 eV per atom and volumes by 1.5% on average. Its competing phases and elements may have used any of our builds. Put on one zero, their energies agreed within 0.13 meV per atom in nine of ten, but about one magnetic run in fifty ended in another state."}, "notes": ["A learned potential took the relaxation's first steps, and DFT finished it. No distortion of lower symmetry was looked for, except any that an order of spins or orbitals brings, so the crystal may be unstable against one.", "The hull is built from a list of measured and predicted phases of these elements, in the same method. Most of those were relaxed by a learned potential and then loosely by DFT, which in a few left the potential's cell as it was.", "In our tests the cohesive energies of 22 transition metals missed by 0.4 eV per atom on average, and a compound carries its elements' errors in proportion.", "The states at the Fermi level are averaged over about 0.1 eV.", "A label such as Ca1 counts that element's sites, in the structure's order.", "The formation energy is relative to fcc Sr (ferromagnetic in r²SCAN, unlike the real metal; the moments lower that metal by about 8 meV per Sr atom), fcc Ca and fcc Ag.", "Our list of phases has no other structure of this formula, so none was compared."], "structure": {"cell": {"a": 9.117, "c": 19.024}, "sites": [["Sr", "3a", 0, 0, 0], ["Ca", "6c", 0, 0, 0.3366], ["Ca", "18f", 0.0058, 0.3441, 0.8874], ["Ag", "18f", 0.0002, 0.3383, 0.0534]], "relaxed_in": "r²SCAN", "before_relaxation": {"source": "a calculated one from the Alexandria database", "space_group": "R-3", "cell": {"a": 9.169, "c": 19.179}, "sites": [["Sr", "3a", 0, 0, 0], ["Ca", "6c", 0, 0, 0.335], ["Ca", "18f", 0.0036, 0.3407, 0.8875], ["Ag", "18f", 0.0003, 0.3391, 0.0548]]}}, "values": {"formation_energy_eV_per_atom": -0.184, "energy_above_hull_meV_per_atom": 83, "cohesive_energy_eV_per_atom": 2.56, "band_gap_eV": 0.0, "states_at_fermi_level_per_eV_per_atom": 0.88, "unenhanced_sommerfeld_coefficient_mJ_per_K2_per_mol_of_atoms": 2.06, "density_g_per_cm3": 3.84, "volume_Å3_per_atom": 30.43, "magnetic_order": "none", "dimensions_of_bonding": 3, "is_polar": false, "nearest_neighbours_Å": {"Ca–Ag": 3.13, "Sr–Ag": 3.25}, "neighbours": {"Sr": "6 Ag at 3.25 Å and 6 Ca at 3.78 Å", "Ca1": "6 Ag (3 at 3.16 and 3 at 3.20 Å) and 6 Ca at 3.69 Å", "Ca2": "5 Ag at 3.13 to 3.33 Å, 5 Ca (3 at 3.67 and 2 at 3.69 Å) and 1 Sr at 3.78 Å", "Ag": "7 Ca at 3.13 to 3.33 Å, 1 Sr at 3.25 Å and 1 Ag at 3.58 Å"}, "lowest_mixture_of_other_formulas": [{"formula": "Ca5Ag3", "space_group": "I4/mcm", "share_of_atoms": 0.667, "formation_energy_eV_per_atom": -0.257, "structure_is_from": "the Materials Project"}, {"formula": "Sr2Ca3Ag4", "space_group": "P2_1/c", "share_of_atoms": 0.3, "formation_energy_eV_per_atom": -0.283, "structure_is_from": "Alexandria"}, {"formula": "CaAg", "space_group": "Cmcm", "share_of_atoms": 0.033, "formation_energy_eV_per_atom": -0.306, "structure_is_from": "the Materials Project"}], "energy_above_that_mixture_meV_per_atom": 83}, "notes_on_the_results": {"notes": ["No lower state came from starting with parallel or opposed spins. The relaxation ended with a net 0.42 μB in its cell of 15 atoms, which counts as only a trace, so the final run had no spin."]}, "run_times": {"relaxation_and_ground_state": ["The learned potential PET-MAD, first guess at the structure, which DFT may not use (15 atoms): 13 s on 4 vCPUs (AMD EPYC).", "r²SCAN single point, 3 runs (15 atoms): from 10 s (80 k-points, light settings) to 55 s (3×3×3 k-mesh, spin-polarised) on 4 vCPUs (Intel Xeon), summing to 77 s.", "r²SCAN single point, 9 runs: from 7 s (15 atoms, 80 k-points, spin-polarised, light settings) to 47 s (30 atoms, 49 k-points, spin-polarised, light settings) on 16 vCPUs, summing to 2.8 min.", "r²SCAN relaxation (15 atoms, 80 k-points, spin-polarised, 5 steps): 76 s on 16 vCPUs (Intel Xeon).", "r²SCAN single point with band energies (15 atoms, 98 k-points, bands at 90 k-points): 30 s on 16 vCPUs (Intel Xeon).", "Together these used 79 vCPU-minutes."]}}